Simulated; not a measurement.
{"formula": "AgCuSbS4", "space_group": "Imma", "property": "orbital make-up of the electronic states", "method": {"name": "r²SCAN, with Löwdin's projections of the states", "program": "our DFT code", "known_error": "In our tests on 61 crystals, our DFT code and VASP agreed within 0.05 eV on a centre and 1 point on a share nine times in ten, but another choice of orbitals often changes a share by 10 to 60% of itself, and typically moves a centre by 0.1 eV, or by 0.3 for an early metal's d and 0.7 for a metal's p."}, "notes": ["Our DFT code projects the states on free atoms' orbitals, made orthogonal by Löwdin's method, and our own script averages over energy, so counts and shares are approximate.", "A shell's centre is the mean energy of the middle 80% of its filled states, over all its element's atoms, and its marks are the means around their 10% and 90% points. Its count includes its share of the bonds, so a formally empty shell has one too.", "Energies are from the Fermi level, and states are counted down to −12 eV, or −17 for Sb 5s, Sb 5p and S 3p. A shell may have gaps between its marks, so its centre is a mean and needn't be a level. Weight in a distant band can pull a mark far out, and the centre too.", "Densities of states are of both spins, and are converged to about 5%, except beside narrow peaks and in dips. Those at the Fermi level are averaged over about 0.1 eV, so beside a steep edge they take in its tail.", "The rest of the states lies in shells that aren't named, such as most elements' outer s, or in no orbital, as between the atoms. Most metals' empty p shells aren't projected on, so their neighbours' counts and shares take in part of that weight.", "These states are calculated without spin–orbit coupling, which would split Sb 5p.", "The remaining notes are on the crystal's structure and ground state.", "r²SCAN can give a metal moments that are too large, or that the real one lacks, and can choose the wrong order."], "structure": {"cell": {"a": 6.977, "b": 7.296, "c": 11.399}, "sites": [["Ag", "4e", 0, 0.25, 0.6699], ["Cu", "4c", 0.25, 0.25, 0.25], ["Sb", "4a", 0, 0, 0], ["S", "8h", 0, 0.0406, 0.2249], ["S", "8i", 0.2454, 0.25, 0.5051]], "relaxed_in": "r²SCAN", "starting_structure": "a calculated one from the Alexandria database"}, "values": {"filled_shells": {"Ag 4d": {"electrons_per_atom": 9.7, "centre_eV": -3.86, "lower_mark_eV": -5.3, "upper_mark_eV": -1.9}, "Cu 3d": {"electrons_per_atom": 9.5, "centre_eV": -2.97, "lower_mark_eV": -4.5, "upper_mark_eV": -1.7}, "Sb 5s": {"electrons_per_atom": 1.5, "centre_eV": -10.78, "lower_mark_eV": -15.3, "upper_mark_eV": -6.1}, "Sb 5p": {"electrons_per_atom": 2.4, "centre_eV": null, "lower_mark_eV": null, "upper_mark_eV": -3.1}, "S 3p": {"electrons_per_atom": 4.7, "centre_eV": -3.47, "lower_mark_eV": -6.3, "upper_mark_eV": -1.0}}, "states_at_the_fermi_level_per_eV_per_atom": 0.11, "mean_states_per_eV_per_atom_in_ranges_from_the_fermi_level": {"−1.5 to 0 eV": 0.5, "−0.3 to 0 eV": 0.19, "0 to 0.3 eV": 0.34, "0 to 1.5 eV": 0.29}, "shares_at_the_fermi_level_percent": {"S 3p": 63, "Cu 3d": 18, "Sb 5s": 9, "Ag 4d": 4, "Sb 5p": 1, "the rest": 6}, "states_at_the_fermi_level_per_eV_per_atom_of_its_element": {"Ag 4d": 0.029, "Cu 3d": 0.13, "Sb 5s": 0.066, "Sb 5p": 0.008, "S 3p": 0.12}}, "ground_state": {"method": "r²SCAN", "program": "our DFT code", "energy_above_hull_meV_per_atom": 78, "magnetic_order": "antiferromagnetic"}, "notes_on_the_results": {"notes": ["Part of Sb 5p lies far down, among the s bands, which pull its lower mark down to −13.8 eV, and can pull its centre too, which comes out at −6.80 eV, so neither is given as a value.", "Within 1.5 eV of the Fermi level the density of states, per eV and atom and averaged over about 0.1 eV, is highest (0.85) at −1.00 eV. Within 1.5 eV of the Fermi level it is lowest (0.000) at the upper end of that range."]}, "run_times": {"this_property": ["Our DFT code, r²SCAN single point with density of states (28 atoms, 6×6×6 k-mesh, 11×11×11 k-mesh for the density of states, spin-polarised): 6.1 min on 16 vCPUs (AMD EPYC)."]}}